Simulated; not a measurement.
{"material": "amorphous Ti₆₀Ta₂₁Nb₁₉ oxide", "nominal_atomic_percent": {"Nb": 5.94, "O": 68.75, "Ta": 6.56, "Ti": 18.75}, "how_its_cells_were_made": "The learned potential PET-MAD-S 1.6 cooled 6 melts of about 96 atoms (starting temperature 2600 to 3500 K) at 58 to 77 K/ps, with its pressure corrected to DFT's, to 45% of their starting temperature, and then to 300 K in a few ps. VASP, in r²SCAN+rVV10 without spin, then relaxed each glass's atoms and volume at 0 K. Springs kept the hot anions from pairing. So fast a quench leaves more disorder than a real glass has, and the composition may really crystallise or unmix.", "cell": "Number 1 of 6. One cell's values scatter about the glass's.", "atoms_in_the_cell": {"Nb": 6, "O": 68, "Ta": 6, "Ti": 19}, "structure": {"method": "A learned potential's quench, last relaxed in r²SCAN+rVV10 by our DFT code.", "cubic_cell_side_angstrom": 10.86, "positions_angstrom": {"Nb": [[2.03, 9.55, 3.79], [5.19, 0.92, 4.19], [3.35, 0.07, 8.86], [3.39, 4.35, 4.56], [7.28, 1.57, 10.31], [10.75, 7.41, 5.04]], "O": [[10.46, 10.19, 8.8], [6.09, 5.84, 6.51], [8.51, 10.24, 2.34], [4.2, 1.38, 2.51], [10.76, 3.95, 7.47], [0.58, 5.89, 5.74], [5.78, 0.5, 5.96], [9.68, 1.84, 8.37], [3.43, 7.23, 10.03], [10.82, 2.8, 10.42], [8.18, 4.58, 7.85], [8.23, 2.59, 6.04], [0.42, 10.42, 3.42], [2.53, 3.06, 7.42], [9.53, 1.29, 4.41], [0.1, 0.39, 0.85], [0.61, 7.27, 0.26], [0.06, 4.82, 1.85], [6.24, 0.38, 0.71], [2.51, 9.29, 9.41], [3.74, 8.22, 3.87], [4.33, 1.76, 9.38], [5.81, 2.85, 0.48], [9.62, 4.1, 4.07], [0.64, 2.42, 2.5], [4.31, 4.6, 9.33], [2.71, 2.54, 0.61], [7.4, 8.57, 0.5], [3.81, 10.71, 0.07], [5.23, 5.57, 0.98], [3.12, 6.87, 1.59], [1.67, 0.95, 9.35], [4.6, 5.41, 3.61], [5.84, 10.25, 3.32], [8.76, 2.14, 2.25], [0.85, 7.54, 3.17], [0.57, 1.12, 6.23], [5.89, 7.42, 8.86], [7.47, 5.93, 10.37], [10.15, 5.1, 9.83], [7.77, 9.26, 8.61], [2.07, 4.94, 0.39], [3.57, 7.75, 7.1], [2.92, 0.18, 4.54], [9.55, 8.19, 6.23], [8.78, 0.63, 10.62], [6.9, 1.1, 8.59], [7.26, 4.51, 4.65], [2.02, 4.97, 3.27], [8.0, 3.33, 10.24], [5.6, 3.23, 7.13], [4.98, 8.6, 1.34], [9.33, 6.81, 3.89], [1.3, 8.72, 5.32], [6.52, 2.09, 3.81], [1.66, 5.8, 8.49], [5.06, 10.1, 8.41], [6.6, 7.2, 3.22], [8.61, 10.67, 6.75], [3.16, 0.59, 7.1], [3.93, 2.55, 4.89], [0.58, 7.95, 8.12], [1.51, 3.38, 5.13], [2.35, 9.38, 1.83], [9.24, 7.48, 9.13], [3.23, 5.2, 6.12], [6.34, 8.73, 6.4], [7.8, 4.85, 2.02]], "Ta": [[4.75, 7.17, 2.76], [1.24, 6.34, 1.79], [4.32, 1.62, 0.72], [9.91, 0.61, 2.46], [10.73, 0.85, 9.86], [6.62, 10.38, 7.35]], "Ti": [[0.01, 6.66, 9.48], [2.22, 1.6, 5.87], [1.43, 4.64, 7.02], [8.32, 2.72, 4.01], [9.46, 3.75, 8.82], [6.88, 4.62, 0.5], [2.41, 7.65, 8.4], [0.44, 3.84, 3.61], [3.35, 8.89, 0.46], [1.06, 3.36, 0.84], [7.84, 5.85, 3.53], [3.76, 5.6, 10.76], [9.52, 8.95, 7.92], [4.18, 3.2, 8.22], [7.44, 7.69, 9.81], [5.42, 7.38, 7.14], [6.79, 9.8, 1.72], [7.01, 4.23, 6.53], [9.52, 1.33, 6.43]]}}, "density": {"method": "The volume that VASP's r²SCAN+rVV10 gave after the learned potential's quench.", "known_error": "It was 4% from the measured density (root mean square) in 45 oxide glasses and dense films.", "g_per_cm3": 4.72}, "thermal_conductivity": {"method": "Calculated by the harmonic theory of Allen and Feldman, in r²SCAN+rVV10 without spin, by our plane-wave PAW DFT code. That relaxed the cell's atoms again at its volume, to 0.003 eV/Å, and found its force constants by perturbation theory, at 500 eV and Γ. They were interpolated to 4×4×4 wavevectors, with the long-ranged forces of the Born charges. A mode's diffusivity sums its couplings to the others by the heat flux, and we gave that sum's delta function a Gaussian's standard deviation of 1.1 meV, which is four spacings of the lower half of the modes. The modes have Bose–Einstein statistics, and the structure is frozen at every temperature. Anharmonicity, the long free paths of sound waves, any electrons' heat and a film's interfaces are left out.", "known_error": "It usually reads low, and it failed its check on films. For about 55 bulk oxide glasses at room temperature, it gave a median 0.8 of the measured value, and 0.65 to 1.1 for eight in ten. About a quarter of those were measured as diffusivities, which we multiplied by our own heat capacities. For 19 oxide and nitride films the median was 0.8 too, but that range was 0.5 to 1.6, and it predicted the changes between one laboratory's films no better than assuming none. In–Zn and In–Ga–Zn oxides read 0.45 to 0.75, and no oxide of Hf or Zr could be checked. Other temperatures are nearly unchecked, and the cold values can be much lower still, as Si₃N₄'s was at 100 K.", "at_300_k_w_per_m_k": 0.891, "along_x_y_and_z_at_300_k_w_per_m_k": [0.958, 0.868, 0.846], "by_temperature_w_per_m_k": {"100 K": 0.442, "150 K": 0.614, "200 K": 0.736, "250 K": 0.825, "300 K": 0.891, "400 K": 0.978, "500 K": 1.03, "600 K": 1.06}}, "dielectric_response": {"method": "Perturbation theory in r²SCAN+rVV10 by our DFT code, on a shifted 2×2×2 mesh, with the ions' part from the harmonic modes at Γ. One soft mode can dominate that part in a cell.", "known_error": "These weren't themselves checked against measurements. In 356 oxide cells both constants were a median 2% above those of a method in VASP, whose static constant erred by about 25% against measured oxides. That one was 1.6 to 1.8 times too high for five of nine films with much La or Zr, and only 0.4 to 0.6 of the four highest measured constants, those of Nb₂O₅, SrTa₂O₆, LaLuO₃ and a bismuth borate.", "electronic_dielectric_constant": 4.86, "static_dielectric_constant": 24.5, "mean_born_charges_e": {"Nb": 6.39, "O": -2.61, "Ta": 6.69, "Ti": 5.19}}, "run_times": ["r²SCAN+rVV10 relaxation, perturbation theory with a field and Allen–Feldman sums in our DFT code (99 atoms): 546 s on 16 vCPUs (AMD EPYC)."]}